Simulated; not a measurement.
{"formula": "NbCo4Rh", "space_group": "F-43m", "property": "magnetic moments under pressure", "method": {"name": "r²SCAN, from cells of slightly less and more volume with the shape and atoms relaxed, at 0 K", "program": "dft", "known_error": "In our tests of r²SCAN on three strongly magnetic metals, the net moment's fall with pressure was within 12% of the measured one in two of them, but three times too small in YFe₂, and in 29 crystals whose d ln m/d ln V was 1 or more, another meta-GGA found no magnetic order in half, and typically differed by a factor of two in the rest."}, "notes": ["The remaining notes are on the crystal's structure and ground state.", "r²SCAN puts the magnetic metals Cr, Fe and Co too low in energy beside many of their compounds, so one that has been made can seem unstable, most of all where that element is among its competing phases.", "r²SCAN can give a metal moments that are too large, or that the real one lacks, and can choose the wrong order."], "values": {"log_moment_slope_with_log_volume": 0.91, "hydrostatic_bulk_modulus_GPa": 221}, "structure": {"cell": {"a": 6.674}, "sites": [["Nb", "4a", 0, 0, 0], ["Co", "16e", 0.6249, 0.6249, 0.6249], ["Rh", "4c", 0.25, 0.25, 0.25]], "relaxed_in": "r²SCAN", "starting_structure": "a calculated one from the Alexandria database"}, "ground_state": {"method": "r²SCAN", "program": "dft", "energy_above_hull_meV_per_atom": 8, "magnetic_order": "ferromagnetic"}, "notes_on_the_results": {"notes": ["With 2% less and more volume (steps of 0.02 in ln V), and the shape and atoms relaxed, in the same magnetic order, the pressure changes by +4.60 and −4.24 GPa, which is a bulk modulus of 221 GPa.", "The integral of the spin density's size, which is 1.56 μB per atom, changes by −1.91% when squeezed and by +1.74% when stretched, so d ln m/d ln V is 0.91. The net moment changes by −0.163 and +0.134 μB per formula unit."]}, "run_times": {"this_property": ["r²SCAN relaxation in a fixed cell, 3 runs (6 atoms, 11×11×11 k-mesh, spin-polarised): from 8 s (3 steps) to 11 s (1 step) on 16 vCPUs, summing to 28 s."]}}